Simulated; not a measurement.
{"formula": "K4Pa3Si4O17", "space_group": "C2/m", "property": "magnetic ground state among collinear orders", "method": {"name": "r²SCAN", "program": "dft", "known_error": "On compounds of Ce, Yb and the actinides in our tests, it told rightly whether a magnet has a net moment or is an antiferromagnet in 29 of 41, and gave moments to 30 of 43 that have no magnetic order. Its competing phases and elements may have used any of our builds. Put on one zero, their energies agreed within 0.13 meV per atom in nine of ten, but about one magnetic run in fifty ended in another state."}, "notes": ["The moments are spins alone, and a site's is that within a sphere whose radius is about 0.4 of its atom's shortest bond.", "A label such as Pa1 counts that element's sites, in the structure's order.", "The values with spin–orbit coupling rest on a further run, with no atom moved and the spins started along c. All the others leave it out.", "Few compounds of Pa have been made, so a missing competing phase is likelier than usual.", "A partly filled 5f shell has several states in r²SCAN, and a calculation can end in one that is up to 0.1 eV per atom above the lowest, with another gap and another ranking of the magnetic orders.", "The moments on protactinium are the spins alone, without the orbital moment, which opposes the spin and is usually as large or larger. The real moments on protactinium, and their order, may be quite different, or they may vanish.", "r²SCAN puts the filled 5f levels of protactinium too high and the empty ones too low, so the real gap may be much wider than r²SCAN's, as it was by 1.5 to 2 eV in our tests of three dioxides."], "caution": "Some of these results are doubtful; see the notes after them.", "structure": {"cell": {"a": 11.564, "b": 7.556, "c": 11.724, "beta": 107.69}, "sites": [["K", "4i", 0.2855, 0, 0.4717], ["K", "4i", 0.3371, 0, 0.0523], ["Pa", "2a", 0, 0, 0], ["Pa", "4i", 0.059, 0, 0.6881], ["Si", "8j", 0.1547, 0.2962, 0.2358], ["O", "2c", 0, 0, 0.5], ["O", "4i", 0.109, 0, 0.8765], ["O", "4i", 0.3976, 0, 0.7902], ["O", "8j", 0.0837, 0.2013, 0.3191], ["O", "8j", 0.1298, 0.2053, 0.1054], ["O", "8j", 0.2021, 0.2003, 0.6882]], "relaxed_in": "r²SCAN", "starting_structure": "a guess, made by putting other elements into another crystal's structure, and relaxing or resizing it with learned potentials"}, "values": {"magnetic_order": "ferromagnetic", "kind_of_order_is_decided_in_this_method": false, "net_moment_μB_per_formula_unit": 1.0, "magnetisation_T": 0.024, "site_moments_μB": {"Pa1": 0.48, "Pa2": 0.15}, "with_spin_orbit": {"sizes_of_spin_moments_μB": {"Pa": {"from": 0.12, "to": 0.41}}, "net_spin_moment_μB_per_formula_unit": 0.86}, "without_it_on_the_same_k_points": {"sizes_of_spin_moments_μB": {"Pa": {"from": 0.15, "to": 0.48}}, "net_spin_moment_μB_per_formula_unit": 1.0}, "list_of_orders": [{"order": "parallel spins", "energy_meV_per_magnetic_atom": 0}, {"order": "spins opposed in half of the Pa1–Pa1 pairs at 6.91 Å and none at 11.72 Å", "energy_meV_per_magnetic_atom": 0.0}, {"order": "spins opposed in all of the Pa1–Pa1 pairs at 6.91 Å and none at 11.72 Å", "energy_meV_per_magnetic_atom": 0.1}, {"order": "spins opposed in half of the Pa1–Pa1 pairs at 6.91 Å and all at 11.72 Å", "energy_meV_per_magnetic_atom": 1.4}]}, "ground_state": {"method": "r²SCAN", "program": "dft", "energy_above_hull_meV_per_atom": 6}, "notes_on_the_results": {"notes": ["By their coarse meshes of k-points, the list's energies can be several meV off.", "The magnetic order is undecided, since the lowest states are too close to rank with confidence. One of them has opposed spins and no net moment, and the values are for another.", "This is the lowest state found from seven collinear starts. The list's distances and energies, per magnetic atom, are from rougher runs with fewer k-points, on the structure relaxed from parallel spins. With the full k-points, and relaxed only where that promised a gain, the best other state lies within 0.1 meV per magnetic atom of it. The list leaves out further states, from +1.4 up. The atoms that count as magnetic here are 1/3 of the Pa."]}}